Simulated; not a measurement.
{"subject": "Diffusion of Ta in place of Ti, with one Ti vacancy, along the (131) twin boundary of TiSi2 (C54)", "series": ["Vacancies, alone or with a guest, diffusing along the (131) twin boundary of TiSi2 (C54), in which the moving element changes", "Diffusion of Ta in place of Ti, with one Ti vacancy, along grain boundaries of TiSi2 (C54), in which the boundary changes"], "method": "Plane-wave PAW r²SCAN, at a cutoff of 360 eV, with no spin–orbit coupling, zero-point energy, tunnelling or entropy. The periodic cell has 144 sites and one defect, 8.3 Å from its images. Its size is fixed, as are the atoms at its second boundary, 13.7 Å away. The perfect crystal's cell has 96 sites, and meshes that are about as dense. A learned potential proposed the defect's forms and the hops between them, some of several atoms at once, within about 4.5 Å of the boundary. An optimiser of ours then relaxed on r²SCAN's forces the forms that might be lowest, and the forms and saddles of the lowest routes, aiming at 0.03 eV/Å, on 5 k-points and with a Gaussian smearing of 0.25 eV. Those runs had no spin. It passed by those of the host's hops that the potential, corrected by the case's DFT results, put about 0.3 eV or more under their route's top. For some lesser hop it found only a path that stays under the route's top, and no saddle. Hops in which atoms pass from site to site in a ring round the cell, or that take an antisite about half its width from the rest of the defect, were left out. Each relaxed hop was traced from end to end, in steps that move no atom by more than about 1 Å, so a short one may have no points but its ends and its top. No frequencies were calculated. Each energy is a single point on 27 k-points, with a search for lower electronic states, extrapolated from a smearing of 0.15 eV. There the program solves a few k-points and interpolates to the rest, and the search's trials take a coarser mesh. The other methods are such single points on r²SCAN's deciding structures, on 27 k-points, scaled to their own volume of TiSi2: PBEsol (330 eV, lengths × 0.996) and RPBE (330 eV, lengths × 1.0114). Lengths, charges and moments are r²SCAN's. A route is a chain of hops that carries Ta on without end, at least partly along the named direction, and its migration barrier is its highest point over that defect's lowest form. A guest and its vacancy or extra atom travel together, within about half the cell's width, so routes on which they part are left out. Of the host's atoms only Ti was sent from site to site, so forms and routes with antisites weren't sought, though any that turned up count. They could raise or lower the barrier. Each migration barrier counts from the lowest state in its own cell, so where the boundary binds the mover it can have a higher one than the crystal and still carry more.", "known_errors": "In random cases without a gap, a second search, twice as hard and on another potential, changed the easiest direction's value by 0.03 eV on average (2% of the mean value), and by over 0.1 eV in 4 of 32, and the other direction's by 0.02 eV on average (1% of the mean value), and by over 0.1 eV in 3 of 32. In tests, mostly of metals' grain boundaries, a new search in a cell of about twice the area changed the easiest direction's value by 0.15 eV on average (8% of the mean value), and by over 0.1 eV in 7 of 12, and the other direction's by 0.13 eV on average (6% of the mean value), and by over 0.1 eV in 3 of 11. One ordered boundary or interface at 0 K isn't a real one, which is more disordered and has many routes. ", "lab_check": "Too few measurements could be compared to pass or fail our migration barriers in conducting compounds. The mean error of r²SCAN was 1.56 eV for 3 loosely measured activation energies of guests in films of TiN (205% of their size, with all of ours too high). Such measurements disagree widely, and a film may have open gaps between its grains.", "clean_boundary": {"method": "r²SCAN", "crystal": "C54", "disorientation_deg": 66.71, "energy_J_m2": 0.543, "excess_volume_A": -0.03, "work_of_separation_J_m2": 3.09, "roomiest_hole_radius_A": 1.89, "roomiest_hole_radius_in_the_bulk_A": 1.74, "repeat_in_coincidence_cells": 1, "found_by": "A search of 1,175 trials on interatomic potentials, ranked by the learned PET-MAD, varied the grains' slide, the boundary's number of atoms and its repeat, at the crystal's composition. r²SCAN relaxed the lowest candidates, and this is the lowest of those that ended soundly, or the simplest that ties with it."}, "doubts": ["At the boundary a lone Ti vacancy's lowest route passes through antisites in r²SCAN. Those weren't sought systematically beside the guest, so the guest's barrier may be too high, and its values don't compare with that vacancy's.", "Some of these results are doubtful; see the notes after them."], "in_the_perfect_crystal": [{"defect": "Ta in place of Ti, with one Ti vacancy", "searched": {"PET-MAD": {"starts": 30, "forms": 23, "paths": 89}, "r²SCAN": {"forms": 7, "paths": 1, "further_tops_looked_at": 4}}, "forms": [{"form": "A", "Ta": {"neighbours_A": {"Si": [2.57, 2.58, 2.59, 2.65, 2.73, 2.75, 2.76, 2.77, 2.78, 2.8], "Ti": [3.17, 3.18, 3.19, 3.2]}, "next_atom_beyond_those_A": 4.17, "Voronoi_volume_A3": 14.5, "from_the_nearest_Ti_site_A": 0.02, "Bader_charge_e": 0.88}, "emptiest_Ti_site_before_it_was_emptied": {"neighbours_A": {"Si": [2.55, 2.55, 2.55, 2.55, 2.74, 2.74, 2.74, 2.74, 2.78, 2.78], "Ti": [3.19, 3.19, 3.19, 3.19]}, "next_atom_beyond_those_A": 4.18, "Voronoi_volume_A3": 14.0}, "nearest_atom_to_that_site_now_A": 2.4, "Ta_to_that_A": 4.87, "over_the_lowest_form_eV": {"r²SCAN": 0.0}}, {"form": "B", "Ta": {"neighbours_A": {"Si": [2.57, 2.58, 2.58, 2.59, 2.75, 2.75, 2.75, 2.76, 2.78, 2.82], "Ti": [3.18, 3.19, 3.19, 3.2]}, "next_atom_beyond_those_A": 4.17, "Voronoi_volume_A3": 14.4, "from_the_nearest_Ti_site_A": 0.01, "Bader_charge_e": 0.87}, "emptiest_Ti_site_before_it_was_emptied": {"neighbours_A": {"Si": [2.55, 2.55, 2.55, 2.55, 2.74, 2.74, 2.74, 2.74, 2.78, 2.78], "Ti": [3.19, 3.19, 3.19, 3.19]}, "next_atom_beyond_those_A": 4.18, "Voronoi_volume_A3": 14.0}, "nearest_atom_to_that_site_now_A": 2.41, "Ta_to_that_A": 6.65, "over_the_lowest_form_eV": {"r²SCAN": 0.03}}, {"form": "C", "Ta": {"neighbours_A": {"Si": [2.56, 2.58, 2.58, 2.6, 2.74, 2.74, 2.75, 2.75, 2.75, 2.78], "Ti": [3.15, 3.16, 3.19]}, "next_atom_beyond_those_A": 4.16, "Voronoi_volume_A3": 14.3, "from_the_nearest_Ti_site_A": 0.04, "Bader_charge_e": 0.87}, "emptiest_Ti_site_before_it_was_emptied": {"neighbours_A": {"Si": [2.55, 2.55, 2.55, 2.55, 2.74, 2.74, 2.74, 2.74, 2.78, 2.78], "Ti": [3.19, 3.19, 3.19, 3.19]}, "next_atom_beyond_those_A": 4.18, "Voronoi_volume_A3": 14.0}, "nearest_atom_to_that_site_now_A": 2.41, "Ta_to_that_A": 3.24, "over_the_lowest_form_eV": {"r²SCAN": 0.03}}], "main_hops": [{"hop": 1, "between_forms": ["C", "C"], "atoms_that_move_A": [["Ta", 3.28]], "Ta_at_the_top": {"neighbours_A": {"Si": [2.44, 2.44, 2.5, 2.5]}, "next_atom_beyond_those_A": 3.05, "Voronoi_volume_A3": 18.2, "Bader_charge_e": 0.84, "moment_muB": 0.36}, "top_over_its_two_ends_eV": {"r²SCAN": [5.05, 5.05]}, "top_over_the_lowest_form_eV": {"r²SCAN": 5.08}}], "lowest_route_in_any_direction": {"hops_in_a_repeat": 8, "repeat_A": 4.75, "highest_hop": 1, "migration_barrier_eV": {"r²SCAN": 5.08, "PBEsol": 4.98, "RPBE": 4.71}}}], "at_the_boundary": [{"defect": "Ta in place of Ti, with one Ti vacancy", "searched": {"PET-MAD": {"starts": 128, "forms": 241, "paths": 679}, "r²SCAN": {"forms": 68, "paths": 43, "further_tops_looked_at": 21}}, "forms": [{"form": "A", "Ta": {"height_A": 0.4, "neighbours_A": {"Si": [2.59, 2.6, 2.62, 2.67, 2.67, 2.67, 2.71, 2.72, 2.76, 2.81], "Ti": [3.14, 3.14, 3.22, 3.23]}, "next_atom_beyond_those_A": 4.16, "Voronoi_volume_A3": 14.4, "from_the_nearest_Ti_site_A": 0.02, "Bader_charge_e": 0.89}, "emptiest_Ti_site_before_it_was_emptied": {"height_A": 1.81, "neighbours_A": {"Si": [2.49, 2.51, 2.57, 2.64, 2.7, 2.71, 2.73, 2.81, 2.83, 2.84]}, "next_atom_beyond_those_A": 3.13, "Voronoi_volume_A3": 14.3}, "nearest_atom_to_that_site_now_A": 2.2, "Ta_to_that_A": 4.94, "over_the_lowest_form_eV": {"r²SCAN": 0.0}}, {"form": "B", "Ta": {"height_A": 4.16, "neighbours_A": {"Si": [2.57, 2.58, 2.58, 2.64, 2.73, 2.74, 2.77, 2.78, 2.8, 2.9], "Ti": [3.16, 3.16, 3.17, 3.19]}, "next_atom_beyond_those_A": 4.08, "Voronoi_volume_A3": 14.5, "from_the_nearest_Ti_site_A": 0.04, "Bader_charge_e": 0.88}, "emptiest_Ti_site_before_it_was_emptied": {"height_A": 1.81, "neighbours_A": {"Si": [2.49, 2.51, 2.57, 2.64, 2.7, 2.71, 2.73, 2.81, 2.83, 2.84]}, "next_atom_beyond_those_A": 3.13, "Voronoi_volume_A3": 14.3}, "nearest_atom_to_that_site_now_A": 2.21, "Ta_to_that_A": 4.85, "over_the_lowest_form_eV": {"r²SCAN": 0.01}}, {"form": "C", "Ta": {"height_A": 3.21, "neighbours_A": {"Si": [2.58, 2.58, 2.59, 2.59, 2.65, 2.74, 2.76, 2.78, 2.82, 2.84], "Ti": [3.13, 3.21, 3.21, 3.24]}, "next_atom_beyond_those_A": 4.11, "Voronoi_volume_A3": 14.4, "from_the_nearest_Ti_site_A": 0.04, "Bader_charge_e": 0.88}, "emptiest_Ti_site_before_it_was_emptied": {"height_A": 1.81, "neighbours_A": {"Si": [2.49, 2.51, 2.57, 2.64, 2.7, 2.71, 2.73, 2.81, 2.83, 2.84]}, "next_atom_beyond_those_A": 3.13, "Voronoi_volume_A3": 14.3}, "nearest_atom_to_that_site_now_A": 2.2, "Ta_to_that_A": 5.97, "over_the_lowest_form_eV": {"r²SCAN": 0.02}}, {"form": "D", "Ta": {"height_A": 1.33, "neighbours_A": {"Si": [2.55, 2.56, 2.57, 2.57, 2.59, 2.65, 2.72, 2.74, 2.76], "Ti": [3.12, 3.14, 3.15, 3.2]}, "next_atom_beyond_those_A": 4.08, "Voronoi_volume_A3": 14.2, "from_the_nearest_Ti_site_A": 0.04, "Bader_charge_e": 0.82}, "emptiest_Ti_site_before_it_was_emptied": {"height_A": 1.81, "neighbours_A": {"Si": [2.49, 2.51, 2.57, 2.64, 2.7, 2.71, 2.73, 2.81, 2.83, 2.84]}, "next_atom_beyond_those_A": 3.13, "Voronoi_volume_A3": 14.3}, "nearest_atom_to_that_site_now_A": 2.22, "Ta_to_that_A": 3.17, "over_the_lowest_form_eV": {"r²SCAN": 0.08}}, {"form": "E", "Ta": {"height_A": 1.75, "neighbours_A": {"Si": [2.52, 2.53, 2.62, 2.63, 2.69, 2.72, 2.72, 2.76, 2.85, 2.91]}, "next_atom_beyond_those_A": 3.24, "Voronoi_volume_A3": 14.7, "from_the_nearest_Ti_site_A": 0.08, "Bader_charge_e": 0.93}, "emptiest_Ti_site_before_it_was_emptied": {"height_A": 1.34, "neighbours_A": {"Si": [2.5, 2.54, 2.55, 2.56, 2.6, 2.63, 2.69, 2.72, 2.78], "Ti": [3.11, 3.13, 3.16, 3.18, 3.25]}, "next_atom_beyond_those_A": 4.08, "Voronoi_volume_A3": 14.0}, "nearest_atom_to_that_site_now_A": 2.37, "Ta_to_that_A": 3.14, "over_the_lowest_form_eV": {"r²SCAN": 0.99}}, {"form": "F", "Ta": {"height_A": 0.38, "neighbours_A": {"Si": [2.58, 2.59, 2.61, 2.63, 2.67, 2.67, 2.68, 2.72, 2.75, 2.76], "Ti": [3.12, 3.22, 3.28]}, "next_atom_beyond_those_A": 4.13, "Voronoi_volume_A3": 14.4, "from_the_nearest_Ti_site_A": 0.05, "Bader_charge_e": 0.88}, "emptiest_Ti_site_before_it_was_emptied": {"height_A": 3.23, "neighbours_A": {"Si": [2.54, 2.54, 2.55, 2.56, 2.63, 2.71, 2.75, 2.75, 2.79, 2.81], "Ti": [3.14, 3.21, 3.22, 3.22]}, "next_atom_beyond_those_A": 4.11, "Voronoi_volume_A3": 14.0}, "nearest_atom_to_that_site_now_A": 2.34, "Ta_to_that_A": 3.17, "over_the_lowest_form_eV": {"r²SCAN": 1.1}}, {"form": "G", "Ta": {"height_A": 3.27, "neighbours_A": {"Si": [2.56, 2.57, 2.59, 2.6, 2.64, 2.7, 2.71, 2.75, 2.77, 2.78], "Ti": [3.16, 3.21, 3.21]}, "next_atom_beyond_those_A": 4.04, "Voronoi_volume_A3": 14.2, "from_the_nearest_Ti_site_A": 0.04, "Bader_charge_e": 0.86}, "emptiest_Ti_site_before_it_was_emptied": {"height_A": 0.41, "neighbours_A": {"Si": [2.55, 2.56, 2.6, 2.62, 2.62, 2.66, 2.67, 2.7, 2.74, 2.78], "Ti": [3.14, 3.16, 3.25, 3.25]}, "next_atom_beyond_those_A": 4.14, "Voronoi_volume_A3": 14.0}, "nearest_atom_to_that_site_now_A": 2.4, "Ta_to_that_A": 3.18, "over_the_lowest_form_eV": {"r²SCAN": 1.15}}], "main_hops": [{"hop": 1, "between_forms": ["one that isn't listed", "one that isn't listed"], "atoms_that_move_A": [["Ti", 3.32]], "Ti_at_the_top": {"height_A": 2.96, "neighbours_A": {"Si": [2.36, 2.38, 2.46, 2.5]}, "next_atom_beyond_those_A": 2.78, "Voronoi_volume_A3": 17.3, "Bader_charge_e": 1.2}, "top_over_the_lowest_form_eV": {"r²SCAN": 4.45}}, {"hop": 2, "between_forms": ["one that isn't listed", "one that isn't listed"], "atoms_that_move_A": [["Ti", 3.28]], "Ti_at_the_top": {"height_A": 2.73, "neighbours_A": {"Si": [2.38, 2.41, 2.44, 2.44]}, "next_atom_beyond_those_A": 3.07, "Voronoi_volume_A3": 17.9, "Bader_charge_e": 1.19}, "top_over_the_lowest_form_eV": {"r²SCAN": 4.52}}, {"hop": 3, "between_forms": ["D", "E"], "atoms_that_move_A": [["Ta", 3.18]], "Ta_at_the_top": {"height_A": 1.69, "neighbours_A": {"Si": [2.46, 2.49, 2.53, 2.56, 2.75, 2.98, 3.01], "Ti": [3.07]}, "next_atom_beyond_those_A": 3.19, "Voronoi_volume_A3": 17.6, "Bader_charge_e": 0.88}, "top_over_its_two_ends_eV": {"r²SCAN": [4.48, 3.57]}, "top_over_the_lowest_form_eV": {"r²SCAN": 4.56}}, {"hop": 4, "between_forms": ["one that isn't listed", "one that isn't listed"], "atoms_that_move_A": [["Ta", 3.31]], "Ta_at_the_top": {"height_A": 2.41, "neighbours_A": {"Si": [2.41, 2.45, 2.54, 2.64, 2.69, 2.75]}, "next_atom_beyond_those_A": 3.09, "Voronoi_volume_A3": 17.7, "Bader_charge_e": 0.93}, "top_over_the_lowest_form_eV": {"r²SCAN": 5.07}}, {"hop": 5, "between_forms": ["G", "F"], "atoms_that_move_A": [["Ta", 3.21]], "Ta_at_the_top": {"height_A": 1.99, "neighbours_A": {"Si": [2.42, 2.5, 2.57, 2.6, 2.73, 2.81, 2.86], "Ti": [2.93]}, "next_atom_beyond_those_A": 3.43, "Voronoi_volume_A3": 17.1, "Bader_charge_e": 0.92}, "top_over_its_two_ends_eV": {"r²SCAN": [4.05, 4.1]}, "top_over_the_lowest_form_eV": {"r²SCAN": 5.2}}], "lowest_route_along_[10-1]": {"hops_in_a_repeat": 12, "repeat_A": {"[10-1]": 4.88, "normal to [10-1]": 0.0}, "highest_hop": 3, "migration_barrier_eV": {"r²SCAN": 4.56, "PBEsol": 4.47, "RPBE": 4.14}}, "lowest_route_along_the_normal_to_[10-1]": {"hops_in_a_repeat": 34, "repeat_A": {"[10-1]": 6.26, "normal to [10-1]": 7.48}, "highest_hop": 5, "migration_barrier_eV": {"r²SCAN": 5.2, "PBEsol": 5.09, "RPBE": 4.78}}}], "result": {"in the perfect crystal": {"migration_barrier_eV": {"r²SCAN": 5.08, "PBEsol": 4.98, "RPBE": 4.71}}, "along [10-1]": {"migration_barrier_eV": {"r²SCAN": 4.56, "PBEsol": 4.47, "RPBE": 4.14}}, "along the normal to [10-1]": {"migration_barrier_eV": {"r²SCAN": 5.2, "PBEsol": 5.09, "RPBE": 4.78}}, "segregation_energy_eV_negative_if_bound": {"r²SCAN": -1.14, "PBEsol": -1.08, "RPBE": -1.04}, "easiest_top_over_the_lowest_state_in_the_perfect_crystal_eV": {"r²SCAN": 3.42, "PBEsol": 3.38, "RPBE": 3.1}, "easiest_direction_less_the_perfect_crystal_eV": {"r²SCAN": -0.52, "PBEsol": -0.51, "RPBE": -0.57}, "agreement": "The methods agree on the sign. In r²SCAN, PBEsol and RPBE the migration barrier is lower along the boundary. They span 0.06 eV, or 11% of the largest.", "with_the_segregation_energy_counted": {"about": "That difference plus the segregation energy is the change in the activation energy of the flux that this defect carries, while it's dilute and in equilibrium with the perfect crystal. A strongly bound one soon fills its sites, and then gains less. Another defect may carry more.", "easiest_direction_less_the_perfect_crystal_eV": {"r²SCAN": -1.66, "PBEsol": -1.6, "RPBE": -1.61}, "agreement": "The methods agree on the sign. In r²SCAN, PBEsol and RPBE that flux has a lower activation energy along the boundary. They span 0.06 eV, or 4% of the largest."}, "log10_rates": {"about": "The common logarithm of (kT/h) exp(−E/kT), per second, with that migration barrier as E. The prefactor is assumed, and entropies and correlation are left out, so it may be off by a few powers of ten. It's for a defect that is already there.", "at_100_C": {"easiest direction": {"r²SCAN": -48.7, "PBEsol": -47.5, "RPBE": -43.0, "spread": 5.7}, "perfect crystal": {"r²SCAN": -55.7, "PBEsol": -54.4, "RPBE": -50.7, "spread": 5.0}}, "at_400_C": {"easiest direction": {"r²SCAN": -21.0, "PBEsol": -20.3, "RPBE": -17.8, "spread": 3.2}, "perfect crystal": {"r²SCAN": -24.9, "PBEsol": -24.1, "RPBE": -22.1, "spread": 2.8}}}}, "structures": {"of": "Ta in place of Ti, with one Ti vacancy, at the boundary, relaxed in r²SCAN", "cell_A": [[6.2638, 7.4844, 0.0], [-3.5063, 7.4844, 0.0], [0.0, 0.0, 27.4326]], "boundary_at_z_A": 13.72, "symbols": "Si Si Si Si Si Si Si Si Si Si Si Si Si Si Si Si Ti Ti Ti Ti Ti Ti Ti Ti Si Si Si Si Si Si Si Si Si Si Si Si Si Si Si Si Si Si Si Si Si Si Si Si Si Si Si Si Si Si Si Si Si Si Si Si Si Si Si Si Si Si Si Si Si Si Si Si Si Si Si Si Si Si Si Si Si Si Si Si Si Si Si Si Si Si Si Si Si Si Si Si Si Si Si Si Si Si Si Si Ti Ti Ti Ti Ti Ti Ti Ti Ti Ti Ti Ti Ti Ti Ti Ti Ti Ti Ti Ti Ti Ti Ti Ti Ti Ti Ti Ti Ti Ti Ti Ti Ti Ti Ti Ti Ti Ti Ta", "lowest_form_A": [[5.22, 5.35, 0.4], [2.6, 0.58, 0.45], [0.2, 0.77, 0.92], [3.83, 3.39, 1.12], [1.33, 4.38, 25.55], [2.51, 1.89, 25.68], [2.54, 6.44, 25.9], [4.92, 1.69, 26.01], [6.6, 12.84, 0.4], [3.98, 8.06, 0.45], [1.58, 8.26, 0.92], [5.21, 10.88, 1.12], [2.71, 11.86, 25.55], [3.89, 9.37, 25.68], [3.92, 13.92, 25.9], [6.3, 9.17, 26.01], [1.4, 2.96, 0.41], [2.74, 5.87, 0.96], [4.99, 6.91, 25.63], [3.79, 4.06, 26.09], [2.78, 10.45, 0.41], [4.12, 13.36, 0.96], [6.37, 14.4, 25.63], [5.17, 11.55, 26.09], [2.58, 1.94, 2.67], [1.44, 4.5, 2.73], [3.88, 4.82, 3.24], [2.68, 7.36, 3.3], [1.41, 5.99, 4.97], [3.76, 1.03, 5.02], [1.31, 1.36, 5.52], [5.03, 3.89, 5.58], [3.74, 2.49, 7.24], [2.58, 5.03, 7.3], [5.02, 5.37, 7.81], [2.47, 0.42, 7.9], [2.58, 6.52, 9.53], [4.9, 1.55, 9.59], [2.44, 1.85, 10.16], [1.31, 4.43, 10.14], [4.9, 3.01, 11.86], [3.74, 5.62, 11.95], [3.42, 0.94, 12.2], [1.34, 5.82, 12.3], [1.06, 2.09, 14.02], [3.64, 6.95, 14.16], [6.08, 6.78, 14.57], [2.42, 4.1, 14.86], [3.69, 5.56, 16.4], [4.84, 2.99, 16.45], [2.4, 2.66, 16.93], [3.59, 0.13, 17.0], [4.86, 1.5, 18.68], [2.5, 6.46, 18.73], [4.96, 6.13, 19.21], [1.24, 3.59, 19.28], [2.51, 5.0, 20.93], [3.68, 2.46, 21.01], [1.24, 2.11, 21.51], [3.78, 7.08, 21.58], [3.67, 0.98, 23.24], [1.36, 5.95, 23.27], [3.81, 5.59, 23.77], [4.95, 3.08, 23.83], [3.95, 9.43, 2.67], [2.82, 11.98, 2.73], [5.26, 12.31, 3.24], [4.06, 14.85, 3.3], [2.79, 13.46, 4.96], [5.14, 8.51, 5.02], [2.69, 8.84, 5.51], [6.41, 11.37, 5.58], [5.13, 9.97, 7.23], [3.96, 12.52, 7.31], [6.39, 12.86, 7.8], [3.86, 7.9, 7.87], [3.96, 13.96, 9.49], [6.26, 9.0, 9.61], [3.83, 9.36, 10.08], [2.68, 11.89, 10.15], [6.3, 10.63, 11.84], [5.12, 13.14, 11.98], [5.31, 8.41, 12.18], [2.72, 13.37, 12.25], [2.46, 9.59, 14.12], [5.07, 14.42, 14.14], [7.46, 14.2, 14.66], [3.84, 11.56, 14.84], [5.08, 13.06, 16.35], [6.22, 10.48, 16.41], [3.78, 10.15, 16.93], [4.98, 7.63, 16.99], [6.24, 8.99, 18.66], [3.88, 13.95, 18.71], [6.33, 13.62, 19.22], [2.62, 11.08, 19.27], [3.89, 12.48, 20.92], [5.06, 9.94, 21.0], [2.62, 9.6, 21.5], [5.16, 14.56, 21.58], [5.05, 8.47, 23.24], [2.74, 13.44, 23.27], [5.19, 13.08, 23.77], [6.32, 10.56, 23.83], [5.13, 6.97, 2.62], [5.02, 2.37, 3.24], [2.59, 3.51, 5.0], [3.85, 6.37, 5.54], [0.04, 0.01, 7.26], [1.3, 2.88, 7.89], [3.74, 4.02, 9.56], [5.01, 6.87, 10.13], [2.47, 3.46, 12.4], [3.55, 1.65, 14.66], [1.15, 0.53, 16.3], [1.25, 5.13, 16.96], [3.68, 3.98, 18.7], [2.42, 1.12, 19.25], [6.22, 7.47, 20.97], [4.96, 4.6, 21.54], [2.51, 3.46, 23.24], [1.23, 0.61, 23.86], [6.51, 14.45, 2.63], [6.4, 9.85, 3.24], [3.97, 10.99, 4.99], [5.23, 13.86, 5.54], [1.41, 7.51, 7.28], [2.68, 10.37, 7.84], [5.12, 11.5, 9.54], [6.41, 14.37, 10.13], [2.61, 8.09, 11.93], [3.85, 10.93, 12.36], [6.25, 12.04, 14.12], [4.92, 9.13, 14.64], [2.52, 8.01, 16.36], [2.63, 12.62, 16.92], [5.06, 11.47, 18.68], [3.8, 8.6, 19.24], [7.6, 14.95, 20.98], [6.34, 12.08, 21.54], [3.89, 10.95, 23.24], [2.61, 8.09, 23.86], [4.87, 4.54, 14.11]], "top_of_the_easiest_route_A": [[5.22, 5.35, 0.4], [2.6, 0.58, 0.45], [0.2, 0.77, 0.92], [3.83, 3.39, 1.12], [1.33, 4.38, 25.55], [2.51, 1.89, 25.68], [2.54, 6.44, 25.9], [4.92, 1.69, 26.01], [6.6, 12.84, 0.4], [3.98, 8.06, 0.45], [1.58, 8.26, 0.92], [5.21, 10.88, 1.12], [2.71, 11.86, 25.55], [3.89, 9.37, 25.68], [3.92, 13.92, 25.9], [6.3, 9.17, 26.01], [1.4, 2.96, 0.41], [2.74, 5.87, 0.96], [4.99, 6.91, 25.63], [3.79, 4.06, 26.09], [2.78, 10.45, 0.41], [4.12, 13.36, 0.96], [6.37, 14.4, 25.63], [5.17, 11.55, 26.09], [2.6, 1.95, 2.66], [1.47, 4.5, 2.73], [3.91, 4.84, 3.22], [2.71, 7.37, 3.28], [1.48, 5.99, 4.95], [3.82, 1.02, 4.98], [1.37, 1.37, 5.47], [5.09, 3.92, 5.55], [3.86, 2.49, 7.2], [2.68, 5.05, 7.29], [5.11, 5.4, 7.8], [2.57, 0.36, 7.75], [2.69, 6.51, 9.52], [5.12, 1.56, 9.58], [2.69, 1.78, 9.66], [1.41, 4.39, 10.04], [4.74, 3.13, 11.86], [3.75, 5.46, 11.92], [4.19, 0.78, 12.49], [1.4, 5.84, 12.38], [0.88, 2.01, 14.28], [3.5, 6.86, 14.17], [5.92, 6.7, 14.68], [2.33, 4.06, 14.78], [3.57, 5.51, 16.39], [4.73, 2.96, 16.49], [2.28, 2.65, 16.96], [3.48, 0.1, 17.06], [4.77, 1.49, 18.69], [2.43, 6.44, 18.74], [4.87, 6.1, 19.25], [1.15, 3.57, 19.31], [2.45, 4.98, 20.94], [3.62, 2.44, 21.02], [1.18, 2.1, 21.54], [3.72, 7.06, 21.6], [3.64, 0.98, 23.25], [1.32, 5.94, 23.28], [3.78, 5.59, 23.78], [4.92, 3.07, 23.84], [3.98, 9.43, 2.66], [2.85, 11.99, 2.73], [5.29, 12.31, 3.21], [4.09, 14.85, 3.27], [2.84, 13.49, 4.96], [5.2, 8.53, 5.0], [2.76, 8.87, 5.49], [6.47, 11.39, 5.53], [5.21, 10.0, 7.2], [4.04, 12.56, 7.29], [6.5, 12.88, 7.76], [3.94, 7.92, 7.87], [4.03, 13.97, 9.44], [6.45, 9.14, 9.64], [4.03, 9.47, 10.07], [2.75, 11.94, 10.18], [6.26, 10.95, 11.76], [5.08, 13.24, 11.98], [5.68, 8.6, 12.35], [2.66, 13.34, 12.35], [2.3, 9.47, 14.0], [4.88, 14.48, 14.12], [7.3, 14.17, 14.76], [3.73, 11.54, 14.85], [4.97, 13.01, 16.38], [6.08, 10.45, 16.48], [3.66, 10.12, 16.96], [4.84, 7.58, 17.04], [6.14, 8.97, 18.69], [3.79, 13.92, 18.74], [6.25, 13.59, 19.25], [2.53, 11.07, 19.3], [3.83, 12.47, 20.94], [5.0, 9.93, 21.02], [2.56, 9.59, 21.53], [5.1, 14.55, 21.6], [5.01, 8.46, 23.25], [2.7, 13.42, 23.28], [5.16, 13.07, 23.78], [6.3, 10.55, 23.84], [5.15, 6.97, 2.62], [5.06, 2.38, 3.22], [2.65, 3.52, 4.99], [3.91, 6.4, 5.53], [0.12, 0.06, 7.26], [1.39, 2.9, 7.75], [3.84, 4.01, 9.53], [5.1, 6.94, 10.19], [4.8, 4.46, 14.16], [3.4, 1.65, 14.75], [1.02, 0.48, 16.41], [1.14, 5.1, 17.0], [3.59, 3.96, 18.73], [2.33, 1.1, 19.28], [6.16, 7.45, 20.99], [4.9, 4.58, 21.56], [2.48, 3.46, 23.25], [1.2, 0.6, 23.88], [6.54, 14.46, 2.62], [6.43, 9.86, 3.22], [4.02, 11.01, 4.98], [5.29, 13.86, 5.49], [1.52, 7.52, 7.23], [2.78, 10.41, 7.81], [5.21, 11.59, 9.49], [6.52, 14.43, 10.16], [3.03, 8.04, 11.81], [3.83, 10.93, 12.38], [6.16, 12.0, 14.14], [4.73, 9.06, 14.73], [2.4, 7.98, 16.39], [2.52, 12.6, 16.94], [4.97, 11.45, 18.72], [3.71, 8.58, 19.28], [7.54, 14.94, 21.0], [6.28, 12.07, 21.56], [3.86, 10.94, 23.25], [2.58, 8.08, 23.87], [2.02, 1.92, 12.02]]}, "notes_on_the_results": {"doubts": ["For Ta in place of Ti, with one Ti vacancy, at the boundary: in this narrow cell it can travel through its periodic image, by a closed row of displaced atoms or by leaving a part of itself behind, which is no lone defect's route. Such forms, and the hops whose proposed paths do so, were set aside. "]}, "run_times": ["search for forms and paths on the learned potential PET-MAD, 2 runs (143 atoms): 2,330 to 6,074 s each on 16 vCPUs (AMD EPYC, Intel Xeon).", "force constants on the learned potential PET-MAD, from which DFT's optimiser starts, 23 runs (143 atoms): 41 to 501 s each on 8 vCPUs (AMD EPYC, Intel Xeon).", "r²SCAN relaxations of forms, paths and saddles in the DFT code, 33 runs (143 atoms): 9 to 255 s each on one H100.", "search for forms and paths on the learned potential PET-MAD, 22 runs (95 to 143 atoms): 2 to 3,496 s each on 8 vCPUs (AMD EPYC, Intel Xeon).", "r²SCAN single point, with a search for lower electronic states, in the DFT code, 12 runs (143 atoms): 29 to 45 s each on one H100.", "PBEsol stresses of the perfect crystal, for its lattice, in the DFT code (6 atoms): 76 s on 16 vCPUs (AMD EPYC).", "PBEsol single point, with a search for lower electronic states, in the DFT code, 5 runs (143 atoms): 18 to 23 s each on one H100.", "RPBE stresses of the perfect crystal, for its lattice, in the DFT code (6 atoms): 59 s on 16 vCPUs (AMD EPYC).", "RPBE single point, with a search for lower electronic states, in the DFT code, 5 runs (143 atoms): 18 to 23 s each on one H100.", "r²SCAN single point, with a search for lower electronic states, in the DFT code (144 atoms): 28 s on one H200.", "PBEsol single point, with a search for lower electronic states, in the DFT code (144 atoms): 19 s on one H200.", "RPBE single point, with a search for lower electronic states, in the DFT code (144 atoms): 22 s on one H200.", "r²SCAN relaxations of forms, paths and saddles in the DFT code, 5 runs (95 atoms): 139 to 648 s each on 8 vCPUs (AMD EPYC 9755).", "r²SCAN single point, with a search for lower electronic states, in the DFT code, 5 runs (95 to 96 atoms): 278 to 991 s each on 8 vCPUs (AMD EPYC, AMD EPYC 9755).", "PBEsol single point, with a search for lower electronic states, in the DFT code, 4 runs (95 to 96 atoms): 115 to 219 s each on 8 vCPUs (AMD EPYC, AMD EPYC 9755).", "RPBE single point, with a search for lower electronic states, in the DFT code, 4 runs (95 to 96 atoms): 99 to 237 s each on 8 vCPUs (AMD EPYC, AMD EPYC 9755)."]}